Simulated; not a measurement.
{"formula": "Zr2AgAl", "space_group": "Pmmm", "property": "orbital make-up of the electronic states", "method": {"name": "r²SCAN, with Löwdin's projections of the states", "program": "our DFT code", "known_error": "In our tests on 61 crystals, our DFT code and VASP agreed within 0.05 eV on a centre and 1 point on a share nine times in ten, but another choice of orbitals often changes a share by 10 to 60% of itself, and typically moves a centre by 0.1 eV, or by 0.3 for an early metal's d and 0.7 for a metal's p."}, "notes": ["Our DFT code projects the states on free atoms' orbitals, made orthogonal by Löwdin's method, and our own script averages over energy, so counts and shares are approximate.", "A shell's centre is the mean energy of the middle 80% of its filled states, over all its element's atoms, and its marks are the means around their 10% and 90% points. Its count includes its share of the bonds, so a formally empty shell has one too.", "Energies are from the Fermi level, and states are counted down to −12 eV, or −17 for Zr 4d and Al 3p. A shell may have gaps between its marks, so its centre is a mean and needn't be a level. Weight in a distant band can pull a mark far out, and the centre too.", "Densities of states are of both spins, and are converged to about 5%, except beside narrow peaks and in dips. Those at the Fermi level are averaged over about 0.1 eV, so beside a steep edge they take in its tail.", "The rest of the states lies in shells that aren't named, such as most elements' outer s, or in no orbital, as between the atoms. Most metals' empty p shells aren't projected on, so their neighbours' counts and shares take in part of that weight."], "structure": {"cell": {"a": 3.199, "b": 4.202, "c": 5.803}, "sites": [["Zr", "2q", 0, 0, 0.2527], ["Ag", "1f", 0.5, 0.5, 0], ["Al", "1h", 0.5, 0.5, 0.5]], "relaxed_in": "r²SCAN", "starting_structure": "a calculated one from the Alexandria database"}, "values": {"filled_shells": {"Zr 4d": {"electrons_per_atom": 3.2, "centre_eV": -1.61, "lower_mark_eV": -4.8, "upper_mark_eV": -0.2}, "Ag 4d": {"electrons_per_atom": 9.7, "centre_eV": -5.21, "lower_mark_eV": -5.7, "upper_mark_eV": -4.3}, "Al 3p": {"electrons_per_atom": 2.4, "centre_eV": -2.45, "lower_mark_eV": -5.4, "upper_mark_eV": -0.6}}, "states_at_the_fermi_level_per_eV_per_atom": 0.78, "mean_states_per_eV_per_atom_in_ranges_from_the_fermi_level": {"−1.5 to 0 eV": 0.84, "−0.3 to 0 eV": 0.88, "0 to 0.3 eV": 0.7, "0 to 1.5 eV": 0.58}, "shares_at_the_fermi_level_percent": {"Zr 4d": 78, "Al 3p": 9, "Ag 4d": 3, "the rest": 9}, "states_at_the_fermi_level_per_eV_per_atom_of_its_element": {"Zr 4d": 1.22, "Ag 4d": 0.1, "Al 3p": 0.29}}, "ground_state": {"method": "r²SCAN", "program": "our DFT code", "energy_above_hull_meV_per_atom": 102, "magnetic_order": "none"}, "notes_on_the_results": {"notes": ["Within 1.5 eV of the Fermi level the density of states, per eV and atom and averaged over about 0.1 eV, is highest (0.96) at −0.65 eV. It stays above half of that from −2.18 to +1.18 eV, which reaches beyond those 1.5 eV. Within 1.5 eV of the Fermi level it is lowest (0.43) at +1.35 eV."]}, "run_times": {"this_property": ["Our DFT code, r²SCAN single point with density of states (4 atoms, 594 k-points, 4,032-point k-mesh for the density of states): 30 s on 4 vCPUs (AMD EPYC)."]}}